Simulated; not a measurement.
{"formula": "BaYAgSe3", "space_group": "Cmcm", "property": "point defect", "of": {"defect": "Ba on Y's site"}, "method": {"name": "HSE06 supercell at one k-point, with the atoms held where r²SCAN+rVV10 left them after a search in PBEsol, and corrected for its size", "program": "VASP 6.6.1, with our DFT code for the band gap and the permittivities, and pydefect 0.10.1 for the correction", "known_error": "This sort of defect wasn't checked systematically, but donors' levels deeper than 0.1 eV were 0.3 eV from measured ones on average, and anion vacancies' 0.5 eV."}, "notes": ["Charges from +1 to −1 were calculated, in a supercell of 48 atoms whose images lie 9.5 Å apart. There, at one mean-value k-point, away from Γ, VASP relaxed six defect structures with PBEsol, and then, with r²SCAN+rVV10, the best at each charge that the defect held. A relaxation stops, often at its first step in the second functional, once it is predicted to gain under 4 meV more in the first or 8 meV in the second, and that gain is counted. One that runs out of steps may have up to 50 meV left. The size correction (after Kumagai and Oba) uses a static permittivity of 12.8 to 16.5 by axis.", "Only the nearest neighbours are listed, so longer bonds may be left out.", "A shallow level's depth isn't the hybrid's own, since the model takes its mass and permittivity from the study in r²SCAN.", "The remaining notes are on the crystal's structure and ground state.", "r²SCAN+rVV10 puts Cu's and Ag's filled d levels too high, so such a compound's gap is typically 0.6 to 1.1 eV too narrow, and can close."], "structure": {"cell": {"a": 4.253, "b": 14.098, "c": 10.678}, "sites": [["Ag", "4c", 0, 0.4682, 0.25], ["Ba", "4c", 0, 0.7503, 0.25], ["Y", "4a", 0, 0, 0], ["Se", "4c", 0, 0.0787, 0.25], ["Se", "8f", 0, 0.3629, 0.0494]], "relaxed_in": "r²SCAN+rVV10", "starting_structure": "a measured one from the Crystallography Open Database"}, "values": {"host_band_gap_eV": 2.07, "stable_charges": [0, -1], "transition_levels": [{"charges": "0/-1", "above_valence_band_eV": 0.03, "below_conduction_band_eV": 2.04, "kind": "shallow acceptor"}]}, "ground_state": {"method": "r²SCAN+rVV10", "program": "our DFT code", "energy_above_hull_meV_per_atom": 0, "magnetic_order": "none"}, "notes_on_the_results": {"notes": ["VASP then ran HSE06 on two of the defect's structures and on the perfect cell, with the atoms held. Those are the states that were stable in r²SCAN or might become so, and the hybrid hasn't tested any other charge. The valence-band top is the perfect cell's highest level, moved by r²SCAN's step from its k-point to the true top, and the gap of 2.1 eV is HSE06's by our DFT code.", "As the Fermi level rises through the gap, the defect's charge goes from 0 to −1. (0/−1) is shallow: no deeper state of its hole was found, and a hydrogen-like model with a calculated band mass of 0.52 free-electron masses binds it by roughly 0.031 eV. No positive state was found to be stable in the gap.", "Counting from the valence-band top, the study from r²SCAN+rVV10's energies, in the same gap, has (0/−1) shallow, about 0.031 eV from the valence-band top by a hydrogen-like model.", "At a charge of −1, it has 6 Se at 3.10 to 3.19 Å and 4 Ag at 3.45 to 3.49 Å, where Y had 6 Se at 2.89 to 2.92 Å and 4 Ag at 3.44 Å."]}, "run_times": {"this_property": ["Our DFT code, r²SCAN single point, 2 runs (12 atoms): 15 s (48 k-points) and 25 s (144 k-points) on 4 vCPUs (AMD EPYC).", "Our DFT code, r²SCAN single point with band energies (12 atoms, 48 k-points, bands at 52 k-points): 10 s on 16 vCPUs (AMD EPYC).", "Our DFT code, r²SCAN single point with band energies, 2 runs (12 atoms): 11 s (48 k-points, bands at 8 k-points) and 13 s (81 k-points, bands at 4 k-points) on 4 vCPUs (AMD EPYC).", "Our DFT code, HSE06 single point (12 atoms, 48 k-points): 1.8 min on 16 vCPUs (AMD EPYC).", "Our DFT code, r²SCAN DFPT Γ-point phonons, permittivity and Born charges with their ground state (12 atoms, 81 k-points, further k-points of its own for the field's response): 76 s on 16 vCPUs (AMD EPYC).", "pydefect, finite-size charge corrections, 9 runs: 2 to 3 s each on 4 vCPUs, summing to 23 s.", "Its runs, timed or not, include those on the perfect crystal, and the semilocal search for the defect's structures."]}}